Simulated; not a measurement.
{"formula": "TaVFe2Sb2", "space_group": "Pm", "property": "magnetic ground state among collinear orders", "method": {"name": "r²SCAN", "program": "dft", "known_error": "On insulators without a U in our tests, it told rightly whether a magnet has a net moment or is an antiferromagnet in 124 of 135, missed measured ordered moments by 0.4 μB on average, and gave an order to 9 of 22 that really have none. Its competing phases and elements may have used any of our builds. Put on one zero, their energies agreed within 0.13 meV per atom in nine of ten, but about one magnetic run in fifty ended in another state."}, "notes": ["The moments are spins alone, and a site's is that within a sphere whose radius is about 0.4 of its atom's shortest bond.", "A label such as Ta1 counts that element's sites, in the structure's order.", "The values with spin–orbit coupling rest on a further run, with no atom moved and the spins started along c. All the others leave it out.", "r²SCAN puts the magnetic metals Cr, Fe and Co too low in energy beside many of their compounds, so one that has been made can seem unstable, most of all where that element is among its competing phases.", "r²SCAN's large moments can open a gap in a chalcogenide or pnictide of Fe, Co or Ni that is really a metal, as FeSe is, though a real gap may also be over twice as wide."], "caution": "Some of these results are doubtful; see the notes after them.", "values": {"magnetic_order": "ferrimagnetic", "kind_of_order_is_decided_in_this_method": true, "net_moment_μB_per_formula_unit": 0.0, "site_moments_μB": {"Ta1": 0.1, "Ta2": 0.15, "Ta3": 0.1, "Ta4": 0.06, "V1": 1.03, "V2": 1.02, "V3": 0.78, "V4": 1.03, "Fe1": -0.27, "Fe2": -0.68, "Fe3": -0.97, "Fe4": -0.71, "Fe5": -0.71, "Fe6": -0.17, "Fe7": -1.42, "Fe8": -0.22}, "with_spin_orbit": {"sizes_of_spin_moments_μB": {"V": {"from": 0.77, "to": 1.03}, "Fe": {"from": 0.17, "to": 1.41}}}, "without_it_on_the_same_k_points": {"sizes_of_spin_moments_μB": {"V": {"from": 0.77, "to": 1.03}, "Fe": {"from": 0.17, "to": 1.41}}}, "list_of_orders": [{"order": "spins opposed in all of the Fe5–V2 pairs at 2.50 Å, all of the Fe3–V1 pairs at 2.52 Å and none of the Fe4–V3 pairs at 4.88 Å", "energy_meV_per_magnetic_atom": -0.4}, {"order": "the ground state's order (spins opposed in all of the Fe5–V2 pairs at 2.50 Å, all of the Fe3–V1 pairs at 2.52 Å and all of the Fe4–V3 pairs at 4.88 Å)", "energy_meV_per_magnetic_atom": 0}, {"order": "spins opposed in all of the Fe3–V1 pairs at 2.52 Å and none of the Fe4–V3 pairs at 4.88 Å (0.6 to 1.4 μB on only 4/5 of the Fe)", "energy_meV_per_magnetic_atom": 1.9}]}, "structure": {"cell": {"a": 8.281, "b": 4.146, "c": 12.423, "beta": 109.47}, "sites": [["Ta", "1a", 0, 0, 0], ["Ta", "1a", 0.2502, 0, 0.4991], ["Ta", "1a", 0.5015, 0, 0.0007], ["Ta", "1b", 0.1247, 0.5, 0.7488], ["V", "1a", 0.7513, 0, 0.5008], ["V", "1b", 0.3756, 0.5, 0.2511], ["V", "1b", 0.6272, 0.5, 0.7511], ["V", "1b", 0.876, 0.5, 0.25], ["Fe", "1a", 0.0594, 0, 0.6228], ["Fe", "1a", 0.3145, 0, 0.1272], ["Fe", "1a", 0.5661, 0, 0.6255], ["Fe", "1a", 0.814, 0, 0.1279], ["Fe", "1b", 0.188, 0.5, 0.3728], ["Fe", "1b", 0.4405, 0.5, 0.8739], ["Fe", "1b", 0.687, 0.5, 0.3751], ["Fe", "1b", 0.9344, 0.5, 0.8739], ["Sb", "1a", 0.1259, 0, 0.2499], ["Sb", "1a", 0.3788, 0, 0.7491], ["Sb", "1a", 0.6264, 0, 0.2525], ["Sb", "1a", 0.872, 0, 0.7485], ["Sb", "1b", 0.2516, 0.5, 0.0018], ["Sb", "1b", 0.5037, 0.5, 0.5007], ["Sb", "1b", 0.7511, 0.5, 0.0015], ["Sb", "1b", 0.9964, 0.5, 0.497]], "relaxed_in": "r²SCAN", "starting_structure": "a calculated one from the Open Quantum Materials Database"}, "ground_state": {"method": "r²SCAN", "program": "dft", "energy_above_hull_meV_per_atom": 48}, "notes_on_the_results": {"notes": ["By their coarse meshes of k-points, the list's energies can be several meV off.", "Spins are opposed in all of the Fe5–V2 pairs at 2.50 Å and in all of the Fe3–V1 pairs at 2.52 Å.", "No state is clearly lower than this one, of those found from 58 collinear starts. The list's distances and energies, per magnetic atom, are from rougher runs with fewer k-points, on the structure relaxed from parallel spins. With the two compared states relaxed and with the full k-points, the lowest of them lies 0.3 meV per magnetic atom below this state, which is too little to count. Some spins of a parallel start turned over by themselves, so there is no relaxed parallel state to compare with. The list leaves out further states, from +2.1 up. The atoms that count as magnetic here are all of the V and 5/8 of the Fe.", "The ground state's band edges weren't searched for again with spin–orbit coupling, so its gap with that may be too wide."]}}